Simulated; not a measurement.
{"formula": "Se2S", "space_group": "C2", "property": "spontaneous polarisation and its reversal", "method": {"name": "r²SCAN+rVV10, by the Berry phase along a path from a relaxed non-polar structure, at 0 K", "program": "The DFT code, with our own scripts for that structure, the path, the branch and the barrier", "known_error": "In our tests on 22 ferroelectric phases, the polarisation at 0 K was typically 28% from the one measured at finite temperature and usually too high, by half or more in all five with barriers under 5 meV per atom. At worst it was 6.6 times the measured one in SrBi₂Ta₂O₉ and 3.5 times in Sn₂P₂S₆, or 1.9 and 2.3 times other published values, which we took up only after seeing those misses. No measurement tests the barrier or the field."}, "notes": ["The polarisation by this route is the change from the reference, a non-polar structure halfway to the reversed crystal, on the one branch that the Berry phase follows over 6 points of a path from there to the crystal, which are interpolated and not relaxed. It is the charge that this route carries, and one that moves other atoms, or turns whole molecules, can give another size or the opposite sign.", "The reference was relaxed with its symmetry held, and is given with its own axes, origin and order of sites.", "The shifts of the crystal's sites run from the reference to the crystal, and are measured from the mean of the S atoms.", "The reference is the top of the path. Another route could be easier.", "The search went on to far references, which take a large shear, or a shift of over 1.2 Å for some atom or 0.56 Å as a root mean square.", "The remaining notes are on the crystal's structure and ground state.", "The gap in r²SCAN+rVV10 is typically 20 to 30% too narrow, by our tests."], "structure": {"cell": {"a": 7.288, "b": 4.448, "c": 4.824, "beta": 90.69}, "sites": [["Se", "4c", 0.1148, 0, 0.3256], ["S", "2a", 0, 0.6933, 0]], "relaxed_in": "r²SCAN+rVV10", "starting_structure": "a calculated one from the Alexandria database"}, "values": {"spontaneous_polarisation_μC_per_cm2": null, "switching_barrier_upper_bound_meV_per_atom": 191, "polar_well_depth_upper_bound_meV_per_atom": 191, "ideal_switching_field_upper_bound_MV_per_cm": null, "polarisation_by_this_route_μC_per_cm2": 98.8, "its_components_along_the_axes_μC_per_cm2": {"b": 98.8}, "quanta_between_branches_μC_per_cm2": {"b": 91.1}, "shifts_along_the_polarisation_Å": {"Se": -0.86, "S": 0.0}, "reference_band_gap_eV": 0.31, "reference_energy_above_the_crystal_meV_per_atom": 191, "reference_structure": {"space_group": "C2/m", "cell": {"a": 8.17, "b": 3.578, "c": 4.901, "beta": 93.41}, "sites": [["Se", "4i", 0.3975, 0, 0.3221], ["S", "2a", 0, 0, 0]]}}, "ground_state": {"method": "r²SCAN+rVV10", "program": "dft", "energy_above_hull_meV_per_atom": 35, "magnetic_order": "none"}, "notes_on_the_results": {"notes": ["The polarisation is given as this route's and not as the crystal's, since its atoms are all chalcogens, whose order alone may make it polar. The crystal's own distortion may give far less.", "No switching field is given, since that needs a clear barrier, and a polarisation that is sizeable and grows steadily all along the path.", "The path has a gap at every point that was calculated.", "A far one, in space group F222, lies 463 meV per atom above the crystal. It gives no polarisation, since it has no gap, or one under 0.15 eV, in r²SCAN+rVV10 (whose gaps are usually too narrow)."]}, "run_times": {"this_property": ["r²SCAN+rVV10 relaxation, 4 runs (3 atoms): from 9 s (135 k-points, 12 steps) to 15 s (468 k-points, 6 steps) on 4 vCPUs (AMD EPYC), summing to 50 s.", "r²SCAN+rVV10 relaxation, 2 runs (3 atoms): 11 s (576 k-points, 8 steps) and 28 s (3,072 k-points, 7 steps) on 16 vCPUs (AMD EPYC).", "r²SCAN+rVV10 single point with band energies, 5 runs (3 atoms, 300 k-points): from 6 s (bands at 57 k-points) to 12 s (bands at 468 k-points) on 4 vCPUs (AMD EPYC), summing to 37 s.", "r²SCAN+rVV10 single point with Berry-phase polarisation, 3 runs (3 atoms, 1,960 k-points): 57 to 59 s each on 4 vCPUs (AMD EPYC), summing to 2.9 min.", "r²SCAN+rVV10 single point with Berry-phase polarisation, 3 runs (3 atoms, 1,960 k-points): 19 to 21 s each on 16 vCPUs (AMD EPYC), summing to 61 s.", "Together these used 44 vCPU-minutes."]}}